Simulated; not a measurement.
{"formula": "TlTi2(PO4)3", "space_group": "R-3c", "property": "effective masses", "method": {"name": "r²SCAN without spin–orbit coupling or phonons, as the bare bands' conductivity masses, averaged over each edge's carriers at 300 K", "program": "The DFT code and BoltzTraP2 26.3.1"}, "notes": ["A carrier's mass is the harmonic mean over directions.", "The distance to the next band is the least at one k-point, among the states within 0.1 eV of the edge.", "A density-of-states mass gives the effective density of states at 300 K, and can lie under the conductivity mass where a band isn't parabolic.", "Coordinates of k are in the reciprocal axes of the conventional cell.", "The remaining notes are on the crystal's structure and ground state.", "In a wide-gap oxide of Ti, V, Nb, Ta, Mo or W, the gap in r²SCAN is typically 0 to 15% below the measured edge of absorption, by our tests."], "caution": "Some of these results are doubtful; see the notes after them.", "values": {"electron_mass_mₑ": 11, "electron_masses_by_direction_mₑ": {"in the ab plane": 12, "along c": 8.4}, "electron_density_of_states_mass_mₑ": 17, "effective_density_of_conduction_states_at_300_K_per_cm3": 1.8e+21, "conduction_bottom_at": "near k = (0.24, 0.02, 0.61)", "distance_to_the_next_conduction_band_eV": 0.0, "hole_mass_mₑ": 2.4, "hole_masses_by_direction_mₑ": {"in the ab plane": 2.5, "along c": 2.2}, "hole_density_of_states_mass_mₑ": 2.2, "effective_density_of_valence_states_at_300_K_per_cm3": 7.9e+19, "valence_top_at": "Γ", "distance_to_the_next_valence_band_eV": 0.04}, "structure": {"cell": {"a": 8.349, "c": 23.611}, "sites": [["Tl", "6b", 0, 0, 0], ["Ti", "12c", 0, 0, 0.1512], ["P", "18e", 0.2801, 0, 0.25], ["O", "36f", 0.0311, 0.2004, 0.8984], ["O", "36f", 0.0635, 0.2113, 0.1993]], "relaxed_in": "r²SCAN", "starting_structure": "a calculated one from the Materials Cloud three-dimensional crystals database, as copied in the data set Massive Atomic Diversity"}, "ground_state": {"method": "r²SCAN", "program": "dft", "energy_above_hull_meV_per_atom": 0, "magnetic_order": "none"}, "notes_on_the_results": {"notes": ["HSE06 puts the valence top at zone-boundary point k = (0, 0.5, 1), so the holes' masses may differ from these."], "on_the_method": {"known_error": "We have no test on bands as narrow as its electrons', whose masses depend strongly on the functional, and whose real carriers often hop as small polarons, while in our tests the holes' masses of nine semiconductors were 13% off HSE06's."}}, "run_times": {"this_property": ["r²SCAN single point with band energies, 5 runs (36 atoms, 25 k-points): from 13 s (bands at 19 k-points) to 71 s (bands at 320 k-points) on 16 vCPUs (AMD EPYC), summing to 3.7 min.", "r²SCAN single point with band energies (36 atoms, 25 k-points, bands at 1 k-point): 16 s on 4 vCPUs (AMD EPYC).", "BoltzTraP2, band interpolation and Boltzmann transport (36 atoms, 18 bands, 251 irreducible k-points): 6 s on 4 vCPUs (Intel Xeon).", "Together these used 60 vCPU-minutes."]}}